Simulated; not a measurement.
{"material": "amorphous Ga₁O₁.₀₉N₀.₂₇ on Ge", "family": "amorphous insulators on silicon, germanium and other cubic channels", "design": {"channel": "Ge", "host": "Ga", "guest": null, "share": 0.4, "nitrogen": 0.2}, "what": "one periodic stack of amorphous Ga₁O₁.₀₉N₀.₂₇ and Ge(001), with two interfaces", "formula": "Ga67Ge88N21O85", "method": "A stack is periodic, with two abrupt interfaces on Ge(001), and has no native oxide, interlayer, hydrogen or fixed charge. The insulator has just enough extra anions to take the electrons of the faces' cut bonds. The insulator was melted and quenched between the faces by the learned potential PET-MAD, with every mass set to 25 u, under restraints that keep the channel whole, its back bonds free of anions, the anions apart and the film unpolarised. Then r²SCAN relaxed it for up to about eight steps at one k-point, with the channel's inner planes held, and lined up the two sides by the potentials at their atoms. The insulator's edges are medians over 6 cells of the glass alone, which PET-MAD quenched and r²SCAN relaxed. They are from PBE0 with 1/ε∞ of exact exchange, in one snapshot of PET-MAD's zero-point and 300 K vibrations. The channel's edges are HSE06's at r²SCAN's lattice, with the valence edge raised as spin–orbit coupling raises r²SCAN's. The code is our DFT code, but for the channel's lattice and spin–orbit shift and the glass's ε∞, which are VASP's.", "check_against_measurements": {"summary": "This method failed its check, against internal photoemission from one group on 12 channels and photoemission from seven groups on silicon. Between channels, a change in the insulator's conduction edge over the channel's valence edge was 0.68 eV off (root mean square), where 0.5 was allowed and predicting no change gives 0.70. A change of insulator was 0.69 eV off for electrons, against 0.64, and 0.87 for holes, against 0.92. Without silica, both were about twice as far off as predicting no change. Against internal photoemission, the conduction edges of insulators other than silica lay 0.5 eV too low on silicon, on average, and 0.5 eV too high on germanium. Barriers for holes were 0.7 eV too high on average, and Al₂O₃'s and HfO₂'s on silicon 0.9 to 2.3 eV too high. Nine of the alloy channels weren't compared, SiGe among them. The channel's gap, which the barrier for electrons subtracts, is unchecked, as are the density, the permittivity and the bonds.", "properties": {}}, "caveats": ["The potential feels no long-range field, and it sets where the ions near the interface end up, and so the interface's dipole. Melting eight pairs again in r²SCAN moved their mean barriers by up to 0.7 eV, and the standard errors leave that out.", "A stack has a gap if r²SCAN gives it over 0.3 eV at its one k-point. The others are averaged in, and the mean is unsound if they are the majority.", "By our own rule, a cell is partly crystallised if its cations' strongest Bragg peak is over half a perfect crystal's. Glassy ones have 0.15 to 0.4 of it, and some lie between.", "The hybrid's gaps of these glasses can miss those of real films by about 2 eV either way. Silica's is 9.9 eV against a measured 8.9 (Afanas'ev and Stesmans, 2000)."], "this_stack": {"electron_barrier_ev": -0.2, "hole_barrier_ev": 3.22, "r2scan_gap_at_one_k_point_ev": 0.357}, "mean_of_all_stacks": {"electron_barrier_ev": 0.213, "hole_barrier_ev": 2.801, "percent_with_a_gap": 60.0}, "partly_crystallised": false, "strongest_bragg_peak_of_the_cations": 0.201, "mean_atom_of_the_channel_faces": {"bonds_to_insulator_anions": 2.0, "bonds_to_insulator_cations": 0.25, "bonds_along_the_face": 0.0, "share_with_under_four_bonds": 0.062}, "largest_force_left_ev_angstrom": 0.067, "quench_ps": 14.4, "structure_from_learned_potential": {"lattice_angstrom": [[11.361, 0.0, 0.0], [0.0, 11.361, 0.0], [0.0, 0.0, 34.002]], "sites_fractional": [["Ge", 0.0013, 0.0044, 0.4186], ["Ge", 0.2821, 0.2741, 0.4187], ["Ge", 0.9813, 0.4748, 0.4112], ["Ge", 0.282, 0.7716, 0.4129], ["Ge", 0.4794, 0.9756, 0.4316], ["Ge", 0.7761, 0.2637, 0.4187], ["Ge", 0.4896, 0.4896, 0.4142], ["Ge", 0.7871, 0.7926, 0.4207], ["Ge", 0.1364, 0.3745, 0.3756], ["Ge", 0.3876, 0.1198, 0.3811], ["Ge", 0.1339, 0.8832, 0.376], ["Ge", 0.3861, 0.6303, 0.3723], ["Ge", 0.6312, 0.3728, 0.3771], ["Ge", 0.8777, 0.1235, 0.3752], ["Ge", 0.6266, 0.8873, 0.3813], ["Ge", 0.8794, 0.6368, 0.3783], ["Ge", 0.003, 0.2516, 0.3347], ["Ge", 0.2566, 0.0084, 0.3354], ["Ge", 0.0067, 0.7555, 0.3352], ["Ge", 0.2535, 0.5057, 0.3338], ["Ge", 0.5035, 0.2477, 0.3361], ["Ge", 0.7478, 0.0022, 0.335], ["Ge", 0.512, 0.7583, 0.3347], ["Ge", 0.7529, 0.5042, 0.336], ["Ge", 0.125, 0.125, 0.2924], ["Ge", 0.375, 0.375, 0.2924], ["Ge", 0.125, 0.625, 0.2924], ["Ge", 0.375, 0.875, 0.2924], ["Ge", 0.625, 0.125, 0.2924], ["Ge", 0.875, 0.375, 0.2924], ["Ge", 0.625, 0.625, 0.2924], ["Ge", 0.875, 0.875, 0.2924], ["Ge", 0.0, 0.0, 0.2506], ["Ge", 0.25, 0.25, 0.2506], ["Ge", 0.0, 0.5, 0.2506], ["Ge", 0.25, 0.75, 0.2506], ["Ge", 0.5, 0.0, 0.2506], ["Ge", 0.75, 0.25, 0.2506], ["Ge", 0.5, 0.5, 0.2506], ["Ge", 0.75, 0.75, 0.2506], ["Ge", 0.125, 0.375, 0.2088], ["Ge", 0.375, 0.125, 0.2088], ["Ge", 0.125, 0.875, 0.2088], ["Ge", 0.375, 0.625, 0.2088], ["Ge", 0.625, 0.375, 0.2088], ["Ge", 0.875, 0.125, 0.2088], ["Ge", 0.625, 0.875, 0.2088], ["Ge", 0.875, 0.625, 0.2088], ["Ge", 0.0, 0.25, 0.1671], ["Ge", 0.25, 0.0, 0.1671], ["Ge", 0.0, 0.75, 0.1671], ["Ge", 0.25, 0.5, 0.1671], ["Ge", 0.5, 0.25, 0.1671], ["Ge", 0.75, 0.0, 0.1671], ["Ge", 0.5, 0.75, 0.1671], ["Ge", 0.75, 0.5, 0.1671], ["Ge", 0.125, 0.125, 0.1253], ["Ge", 0.375, 0.375, 0.1253], ["Ge", 0.125, 0.625, 0.1253], ["Ge", 0.375, 0.875, 0.1253], ["Ge", 0.625, 0.125, 0.1253], ["Ge", 0.875, 0.375, 0.1253], ["Ge", 0.625, 0.625, 0.1253], ["Ge", 0.875, 0.875, 0.1253], ["Ge", 0.0051, 0.9951, 0.0827], ["Ge", 0.2551, 0.247, 0.0805], ["Ge", 0.0084, 0.492, 0.0831], ["Ge", 0.2543, 0.7456, 0.0862], ["Ge", 0.5061, 0.9972, 0.0827], ["Ge", 0.7502, 0.2531, 0.0804], ["Ge", 0.5083, 0.4942, 0.0814], ["Ge", 0.7554, 0.7456, 0.0802], ["Ge", 0.1365, 0.3769, 0.0374], ["Ge", 0.3817, 0.1163, 0.039], ["Ge", 0.1382, 0.8683, 0.0439], ["Ge", 0.382, 0.6278, 0.0453], ["Ge", 0.6317, 0.3818, 0.0324], ["Ge", 0.8831, 0.1231, 0.0419], ["Ge", 0.6359, 0.8809, 0.0387], ["Ge", 0.8848, 0.6104, 0.04], ["Ge", 0.9963, 0.2566, 0.9979], ["Ge", 0.2767, 0.9655, 0.9958], ["Ge", 0.0335, 0.7194, 0.0042], ["Ge", 0.255, 0.527, 0.9976], ["Ge", 0.521, 0.2243, 0.9931], ["Ge", 0.7458, 0.026, 0.9957], ["Ge", 0.4883, 0.7663, 0.003], ["Ge", 0.7984, 0.4807, 0.9874], ["O", 0.617, 0.6605, 0.7502], ["N", 0.3632, 0.8745, 0.4457], ["Ga", 0.4185, 0.07, 0.7526], ["Ga", 0.3262, 0.8693, 0.6961], ["O", 0.2165, 0.6908, 0.451], ["O", 0.7763, 0.9217, 0.8741], ["Ga", 0.3851, 0.8724, 0.9215], ["O", 0.5561, 0.0472, 0.4701], ["O", 0.4472, 0.2662, 0.9464], ["Ga", 0.2918, 0.2785, 0.8049], ["O", 0.1585, 0.1832, 0.5472], ["O", 0.3199, 0.0739, 0.9541], ["O", 0.1412, 0.6238, 0.981], ["O", 0.0203, 0.4771, 0.8125], ["O", 0.1183, 0.0683, 0.6251], ["O", 0.1011, 0.0328, 0.8085], ["O", 0.8336, 0.978, 0.9563], ["Ga", 0.8981, 0.8655, 0.753], ["O", 0.999, 0.9951, 0.5524], ["O", 0.3685, 0.1213, 0.8038], ["Ga", 0.0923, 0.9848, 0.6745], ["Ga", 0.0606, 0.3103, 0.5634], ["Ga", 0.2872, 0.4928, 0.7161], ["O", 0.5706, 0.5688, 0.6632], ["N", 0.6038, 0.7929, 0.8409], ["Ga", 0.7665, 0.2537, 0.5825], ["O", 0.9004, 0.226, 0.8164], ["O", 0.7211, 0.7503, 0.464], ["Ga", 0.9347, 0.6286, 0.684], ["N", 0.843, 0.1914, 0.9008], ["O", 0.2226, 0.6, 0.8452], ["O", 0.1697, 0.3782, 0.5965], ["Ga", 0.7581, 0.9739, 0.5661], ["O", 0.2741, 0.6275, 0.6882], ["Ga", 0.962, 0.0995, 0.7961], ["Ga", 0.8161, 0.3916, 0.726], ["Ga", 0.6513, 0.7076, 0.5797], ["N", 0.6634, 0.1263, 0.5598], ["O", 0.011, 0.3212, 0.5108], ["O", 0.7972, 0.9911, 0.5121], ["Ga", 0.1627, 0.1062, 0.9368], ["Ga", 0.8623, 0.4901, 0.8259], ["N", 0.5384, 0.53, 0.8902], ["Ga", 0.9142, 0.7252, 0.5915], ["O", 0.2244, 0.8624, 0.833], ["Ga", 0.1911, 0.8988, 0.781], ["O", 0.0572, 0.8501, 0.7537], ["Ga", 0.502, 0.307, 0.7413], ["Ga", 0.5332, 0.9073, 0.6541], ["O", 0.3896, 0.7212, 0.8956], ["O", 0.9446, 0.6021, 0.5599], ["N", 0.0223, 0.0764, 0.4656], ["Ga", 0.1771, 0.4719, 0.6432], ["O", 0.2691, 0.9576, 0.5707], ["Ga", 0.5508, 0.7759, 0.7858], ["O", 0.0709, 0.5932, 0.6429], ["Ga", 0.1083, 0.1923, 0.4918], ["N", 0.1669, 0.8386, 0.6807], ["N", 0.3764, 0.2005, 0.6061], ["O", 0.8331, 0.0279, 0.613], ["O", 0.4535, 0.7802, 0.6784], ["O", 0.2257, 0.8716, 0.9057], ["O", 0.439, 0.6635, 0.8067], ["Ga", 0.9595, 0.9614, 0.4988], ["O", 0.544, 0.5489, 0.4572], ["O", 0.5057, 0.9431, 0.599], ["O", 0.7309, 0.5693, 0.5957], ["O", 0.4746, 0.2369, 0.8744], ["Ga", 0.1981, 0.2346, 0.7181], ["O", 0.3006, 0.7374, 0.6166], ["O", 0.4151, 0.4528, 0.5517], ["Ga", 0.0686, 0.4329, 0.7627], ["O", 0.4377, 0.4618, 0.7288], ["O", 0.2521, 0.7436, 0.7625], ["O", 0.2371, 0.2378, 0.4657], ["O", 0.3412, 0.4862, 0.6325], ["O", 0.9681, 0.765, 0.9595], ["Ga", 0.408, 0.1596, 0.664], ["O", 0.5534, 0.6849, 0.964], ["Ga", 0.1287, 0.4576, 0.8556], ["Ga", 0.5768, 0.533, 0.7161], ["O", 0.5713, 0.145, 0.7486], ["Ga", 0.6737, 0.2545, 0.6733], ["Ga", 0.4414, 0.6088, 0.5452], ["O", 0.821, 0.2216, 0.6902], ["O", 0.5555, 0.9279, 0.7668], ["O", 0.169, 0.28, 0.7689], ["N", 0.3798, 0.8543, 0.9759], ["Ga", 0.9771, 0.0813, 0.5985], ["Ga", 0.8554, 0.3598, 0.4912], ["Ga", 0.5018, 0.6648, 0.8577], ["Ga", 0.2096, 0.7393, 0.8718], ["N", 0.7686, 0.8197, 0.5848], ["O", 0.0251, 0.9823, 0.895], ["N", 0.6489, 0.1399, 0.9727], ["Ga", 0.8679, 0.0256, 0.9065], ["N", 0.8917, 0.3668, 0.435], ["Ga", 0.8136, 0.8881, 0.6474], ["O", 0.935, 0.2363, 0.5899], ["Ga", 0.5098, 0.1928, 0.8232], ["Ga", 0.6781, 0.103, 0.4998], ["N", 0.0162, 0.4583, 0.8953], ["N", 0.8733, 0.3409, 0.9709], ["Ga", 0.5091, 0.3653, 0.9065], ["N", 0.8205, 0.616, 0.8643], ["Ga", 0.6676, 0.6116, 0.4826], ["O", 0.9298, 0.9681, 0.6807], ["Ga", 0.7055, 0.4971, 0.6426], ["Ga", 0.4124, 0.6416, 0.6464], ["Ga", 0.9709, 0.3197, 0.9193], ["O", 0.3965, 0.9961, 0.6685], ["O", 0.8186, 0.782, 0.795], ["O", 0.606, 0.6349, 0.532], ["O", 0.8218, 0.5085, 0.6819], ["Ga", 0.3984, 0.1329, 0.9094], ["O", 0.2386, 0.1134, 0.8862], ["Ga", 0.7723, 0.7681, 0.8487], ["N", 0.6518, 0.1033, 0.8294], ["N", 0.0687, 0.2267, 0.9511], ["O", 0.4584, 0.3248, 0.7945], ["Ga", 0.5287, 0.1124, 0.5946], ["O", 0.3834, 0.3869, 0.43], ["O", 0.0556, 0.7268, 0.8916], ["Ga", 0.777, 0.2253, 0.8508], ["O", 0.131, 0.9705, 0.9679], ["O", 0.4996, 0.693, 0.5969], ["O", 0.7907, 0.3621, 0.5438], ["N", 0.8493, 0.0282, 0.7593], ["O", 0.6782, 0.9156, 0.6725], ["O", 0.0825, 0.119, 0.7072], ["O", 0.2253, 0.4992, 0.7664], ["Ga", 0.9076, 0.1067, 0.7107], ["Ga", 0.7785, 0.6587, 0.7601], ["Ga", 0.2857, 0.6208, 0.7957], ["O", 0.9637, 0.3435, 0.736], ["Ga", 0.3471, 0.3752, 0.5915], ["O", 0.806, 0.5578, 0.9401], ["O", 0.8087, 0.5068, 0.7724], ["Ga", 0.0692, 0.8559, 0.9302], ["O", 0.8926, 0.7401, 0.6459], ["Ga", 0.3839, 0.8309, 0.5796], ["Ga", 0.2441, 0.11, 0.5878], ["N", 0.3612, 0.7472, 0.5325], ["O", 0.243, 0.3515, 0.8481], ["O", 0.5692, 0.1519, 0.6494], ["O", 0.7531, 0.3906, 0.8507], ["O", 0.3396, 0.5063, 0.9537], ["O", 0.7463, 0.2307, 0.4717], ["N", 0.6473, 0.3715, 0.7158], ["Ga", 0.6145, 0.9582, 0.8614], ["Ga", 0.1267, 0.8897, 0.5567], ["O", 0.4802, 0.9849, 0.895], ["O", 0.9031, 0.8902, 0.4403], ["O", 0.1146, 0.8565, 0.5047], ["O", 0.0624, 0.8022, 0.5959], ["O", 0.3027, 0.9572, 0.7435], ["Ga", 0.7127, 0.505, 0.8946], ["Ga", 0.7494, 0.243, 0.9448], ["Ga", 0.8117, 0.5229, 0.5501], ["Ga", 0.9472, 0.6063, 0.906], ["Ga", 0.1531, 0.7356, 0.6361], ["Ga", 0.1387, 0.722, 0.7239], ["O", 0.6628, 0.3684, 0.9251], ["O", 0.7052, 0.3378, 0.6258], ["O", 0.8515, 0.7405, 0.7206], ["O", 0.1917, 0.3811, 0.6898], ["Ga", 0.6773, 0.0445, 0.7748], ["O", 0.7996, 0.5211, 0.4943], ["Ga", 0.1617, 0.994, 0.8601], ["N", 0.3677, 0.2054, 0.7155], ["Ga", 0.2686, 0.7904, 0.4907], ["Ga", 0.4517, 0.6028, 0.9338], ["O", 0.0423, 0.5924, 0.7242]]}, "structure_after_r2scan": {"lattice_angstrom": [[11.361, 0.0, 0.0], [0.0, 11.361, 0.0], [0.0, 0.0, 34.002]], "sites_fractional": [["Ge", 0.9928, 0.0029, 0.4175], ["Ge", 0.2702, 0.2749, 0.4197], ["Ge", 0.9677, 0.4707, 0.4093], ["Ge", 0.2717, 0.7661, 0.4115], ["Ge", 0.4639, 0.9745, 0.4308], ["Ge", 0.7672, 0.2618, 0.4173], ["Ge", 0.4782, 0.4862, 0.4139], ["Ge", 0.7755, 0.7918, 0.4216], ["Ge", 0.1289, 0.3751, 0.3755], ["Ge", 0.3766, 0.1211, 0.3822], ["Ge", 0.1273, 0.8812, 0.3761], ["Ge", 0.3796, 0.6276, 0.3719], ["Ge", 0.6234, 0.3725, 0.3772], ["Ge", 0.8708, 0.1216, 0.3747], ["Ge", 0.618, 0.8865, 0.3822], ["Ge", 0.8729, 0.6396, 0.3789], ["Ge", 0.9988, 0.2492, 0.3341], ["Ge", 0.2525, 0.0059, 0.3351], ["Ge", 0.0028, 0.7536, 0.3346], ["Ge", 0.2497, 0.5027, 0.333], ["Ge", 0.4984, 0.2448, 0.3359], ["Ge", 0.7428, 0.998, 0.3344], ["Ge", 0.5087, 0.7547, 0.3345], ["Ge", 0.7501, 0.5013, 0.3359], ["Ge", 0.125, 0.125, 0.2924], ["Ge", 0.375, 0.375, 0.2924], ["Ge", 0.125, 0.625, 0.2924], ["Ge", 0.375, 0.875, 0.2924], ["Ge", 0.625, 0.125, 0.2924], ["Ge", 0.875, 0.375, 0.2924], ["Ge", 0.625, 0.625, 0.2924], ["Ge", 0.875, 0.875, 0.2924], ["Ge", 0.0, 0.0, 0.2506], ["Ge", 0.25, 0.25, 0.2506], ["Ge", 0.0, 0.5, 0.2506], ["Ge", 0.25, 0.75, 0.2506], ["Ge", 0.5, 0.0, 0.2506], ["Ge", 0.75, 0.25, 0.2506], ["Ge", 0.5, 0.5, 0.2506], ["Ge", 0.75, 0.75, 0.2506], ["Ge", 0.125, 0.375, 0.2088], ["Ge", 0.375, 0.125, 0.2088], ["Ge", 0.125, 0.875, 0.2088], ["Ge", 0.375, 0.625, 0.2088], ["Ge", 0.625, 0.375, 0.2088], ["Ge", 0.875, 0.125, 0.2088], ["Ge", 0.625, 0.875, 0.2088], ["Ge", 0.875, 0.625, 0.2088], ["Ge", 0.0, 0.25, 0.1671], ["Ge", 0.25, 0.0, 0.1671], ["Ge", 0.0, 0.75, 0.1671], ["Ge", 0.25, 0.5, 0.1671], ["Ge", 0.5, 0.25, 0.1671], ["Ge", 0.75, 0.0, 0.1671], ["Ge", 0.5, 0.75, 0.1671], ["Ge", 0.75, 0.5, 0.1671], ["Ge", 0.125, 0.125, 0.1253], ["Ge", 0.375, 0.375, 0.1253], ["Ge", 0.125, 0.625, 0.1253], ["Ge", 0.375, 0.875, 0.1253], ["Ge", 0.625, 0.125, 0.1253], ["Ge", 0.875, 0.375, 0.1253], ["Ge", 0.625, 0.625, 0.1253], ["Ge", 0.875, 0.875, 0.1253], ["Ge", 0.0006, 0.9983, 0.0834], ["Ge", 0.2515, 0.2477, 0.0813], ["Ge", 0.0045, 0.4929, 0.0835], ["Ge", 0.2494, 0.7493, 0.0869], ["Ge", 0.5028, 0.9987, 0.083], ["Ge", 0.7466, 0.2547, 0.0802], ["Ge", 0.5036, 0.4976, 0.0822], ["Ge", 0.7509, 0.7464, 0.081], ["Ge", 0.1262, 0.3728, 0.0378], ["Ge", 0.3702, 0.112, 0.0398], ["Ge", 0.1277, 0.8682, 0.0448], ["Ge", 0.3732, 0.628, 0.0465], ["Ge", 0.6185, 0.3802, 0.0329], ["Ge", 0.8741, 0.1204, 0.0414], ["Ge", 0.626, 0.8759, 0.0388], ["Ge", 0.8742, 0.6073, 0.0409], ["Ge", 0.9801, 0.2575, 0.9982], ["Ge", 0.2605, 0.964, 0.997], ["Ge", 0.0244, 0.7163, 0.0074], ["Ge", 0.2437, 0.5247, 0.0009], ["Ge", 0.5071, 0.2201, 0.9956], ["Ge", 0.7331, 0.0209, 0.9971], ["Ge", 0.4741, 0.7652, 0.0035], ["Ge", 0.7795, 0.4788, 0.9886], ["O", 0.5812, 0.6522, 0.7501], ["N", 0.3486, 0.8705, 0.4454], ["Ga", 0.3783, 0.0678, 0.7515], ["Ga", 0.2938, 0.8649, 0.6948], ["O", 0.2035, 0.6852, 0.4496], ["O", 0.745, 0.9156, 0.8732], ["Ga", 0.3556, 0.8591, 0.9221], ["O", 0.5318, 0.0443, 0.472], ["O", 0.4328, 0.2547, 0.9483], ["Ga", 0.2562, 0.2751, 0.8033], ["O", 0.1302, 0.1802, 0.5474], ["O", 0.2943, 0.0742, 0.9555], ["O", 0.1337, 0.6246, 0.9842], ["O", 0.9837, 0.4726, 0.8117], ["O", 0.0894, 0.0646, 0.6248], ["O", 0.0643, 0.0347, 0.8064], ["O", 0.8123, 0.97, 0.9558], ["Ga", 0.8621, 0.8593, 0.7516], ["O", 0.9747, 0.9872, 0.5505], ["O", 0.3308, 0.1166, 0.8032], ["Ga", 0.0587, 0.9808, 0.6733], ["Ga", 0.0326, 0.3075, 0.5628], ["Ga", 0.2537, 0.4897, 0.7163], ["O", 0.5381, 0.5622, 0.6626], ["N", 0.5732, 0.785, 0.8406], ["Ga", 0.7397, 0.2482, 0.5817], ["O", 0.8632, 0.2204, 0.8154], ["O", 0.7154, 0.7503, 0.4664], ["Ga", 0.9006, 0.6256, 0.6834], ["N", 0.8154, 0.1854, 0.9007], ["O", 0.1829, 0.5989, 0.8458], ["O", 0.1411, 0.3766, 0.5963], ["Ga", 0.7318, 0.9716, 0.5639], ["O", 0.2395, 0.6285, 0.6912], ["Ga", 0.9237, 0.0969, 0.7932], ["Ga", 0.7823, 0.386, 0.7248], ["Ga", 0.6232, 0.7058, 0.5781], ["N", 0.6361, 0.1236, 0.5594], ["O", 0.9876, 0.3212, 0.5108], ["O", 0.775, 0.9946, 0.5112], ["Ga", 0.1378, 0.1015, 0.9375], ["Ga", 0.8247, 0.4824, 0.8244], ["N", 0.5113, 0.5197, 0.8912], ["Ga", 0.8872, 0.7218, 0.5903], ["O", 0.1776, 0.8632, 0.8339], ["Ga", 0.1531, 0.8943, 0.7805], ["O", 0.021, 0.847, 0.7524], ["Ga", 0.4668, 0.3005, 0.7405], ["Ga", 0.5019, 0.903, 0.6531], ["O", 0.3784, 0.7127, 0.8991], ["O", 0.9183, 0.5905, 0.5632], ["N", 0.0049, 0.078, 0.4649], ["Ga", 0.1451, 0.4688, 0.6426], ["O", 0.2404, 0.9526, 0.571], ["Ga", 0.5171, 0.768, 0.7863], ["O", 0.0417, 0.5914, 0.644], ["Ga", 0.0876, 0.1951, 0.4902], ["N", 0.1346, 0.8357, 0.6802], ["N", 0.3457, 0.1979, 0.6058], ["O", 0.8082, 0.0239, 0.6109], ["O", 0.4224, 0.7759, 0.6778], ["O", 0.1951, 0.8433, 0.9091], ["O", 0.4048, 0.6572, 0.8081], ["Ga", 0.9361, 0.9607, 0.4956], ["O", 0.5241, 0.5529, 0.4573], ["O", 0.4743, 0.9421, 0.5987], ["O", 0.6982, 0.5656, 0.5945], ["O", 0.4397, 0.2322, 0.875], ["Ga", 0.1599, 0.2321, 0.7167], ["O", 0.2719, 0.7342, 0.6169], ["O", 0.3907, 0.4522, 0.5537], ["Ga", 0.0332, 0.4343, 0.7615], ["O", 0.4034, 0.4552, 0.7283], ["O", 0.2114, 0.7392, 0.7652], ["O", 0.2195, 0.2445, 0.4671], ["O", 0.31, 0.4845, 0.6339], ["O", 0.9528, 0.7625, 0.9643], ["Ga", 0.375, 0.1554, 0.6631], ["O", 0.5384, 0.6757, 0.9665], ["Ga", 0.0929, 0.4528, 0.8543], ["Ga", 0.5425, 0.5264, 0.7156], ["O", 0.5325, 0.1376, 0.7478], ["Ga", 0.6404, 0.2517, 0.6722], ["Ga", 0.4144, 0.6062, 0.5427], ["O", 0.784, 0.2168, 0.6919], ["O", 0.5241, 0.919, 0.7676], ["O", 0.1338, 0.2776, 0.7675], ["N", 0.3649, 0.8547, 0.9769], ["Ga", 0.9523, 0.0762, 0.5953], ["Ga", 0.8334, 0.3597, 0.4902], ["Ga", 0.4736, 0.6561, 0.8588], ["Ga", 0.1517, 0.7383, 0.87], ["N", 0.7412, 0.8173, 0.5841], ["O", 0.9971, 0.9791, 0.8952], ["N", 0.6346, 0.1354, 0.9758], ["Ga", 0.8379, 0.019, 0.9058], ["N", 0.879, 0.3669, 0.4355], ["Ga", 0.782, 0.884, 0.6442], ["O", 0.9087, 0.232, 0.5897], ["Ga", 0.4723, 0.1863, 0.8238], ["Ga", 0.6557, 0.1054, 0.4981], ["N", 0.9859, 0.4542, 0.8952], ["N", 0.8534, 0.3386, 0.9715], ["Ga", 0.4839, 0.3566, 0.9082], ["N", 0.784, 0.6066, 0.8631], ["Ga", 0.6483, 0.6143, 0.4817], ["O", 0.8965, 0.9611, 0.6794], ["Ga", 0.6736, 0.4934, 0.6412], ["Ga", 0.386, 0.6391, 0.6445], ["Ga", 0.9455, 0.3147, 0.9194], ["O", 0.3673, 0.9924, 0.6692], ["O", 0.7869, 0.7738, 0.794], ["O", 0.5774, 0.6383, 0.5305], ["O", 0.7876, 0.5048, 0.6812], ["Ga", 0.3751, 0.1233, 0.9109], ["O", 0.2114, 0.1009, 0.887], ["Ga", 0.741, 0.7612, 0.8478], ["N", 0.6157, 0.0978, 0.8293], ["N", 0.0481, 0.226, 0.9507], ["O", 0.4234, 0.3175, 0.7939], ["Ga", 0.5001, 0.11, 0.5935], ["O", 0.3756, 0.3829, 0.4319], ["O", 0.0018, 0.7297, 0.8905], ["Ga", 0.7434, 0.2182, 0.8512], ["O", 0.1082, 0.9684, 0.9686], ["O", 0.4727, 0.6937, 0.5969], ["O", 0.766, 0.3561, 0.5435], ["N", 0.8121, 0.0221, 0.758], ["O", 0.648, 0.9122, 0.6702], ["O", 0.0458, 0.1145, 0.7066], ["O", 0.1917, 0.4959, 0.7668], ["Ga", 0.8704, 0.0973, 0.7088], ["Ga", 0.7432, 0.6526, 0.7589], ["Ga", 0.2519, 0.6163, 0.7969], ["O", 0.9307, 0.3424, 0.7349], ["Ga", 0.317, 0.3732, 0.5919], ["O", 0.7793, 0.5532, 0.9402], ["O", 0.7714, 0.4999, 0.7714], ["Ga", 0.0407, 0.8557, 0.9326], ["O", 0.8634, 0.7369, 0.6448], ["Ga", 0.3554, 0.8269, 0.5788], ["Ga", 0.2154, 0.1052, 0.587], ["N", 0.3279, 0.7417, 0.5328], ["O", 0.206, 0.3456, 0.8467], ["O", 0.5366, 0.1491, 0.6489], ["O", 0.7189, 0.3823, 0.8502], ["O", 0.3272, 0.4973, 0.9572], ["O", 0.7296, 0.2299, 0.4706], ["N", 0.6124, 0.3658, 0.7153], ["Ga", 0.582, 0.9502, 0.8605], ["Ga", 0.1022, 0.8817, 0.5539], ["O", 0.4507, 0.9764, 0.8953], ["O", 0.8917, 0.8908, 0.441], ["O", 0.0936, 0.8523, 0.5022], ["O", 0.0353, 0.7973, 0.594], ["O", 0.2694, 0.9492, 0.7434], ["Ga", 0.6825, 0.4966, 0.8946], ["Ga", 0.7284, 0.2389, 0.9461], ["Ga", 0.7851, 0.5159, 0.5504], ["Ga", 0.9098, 0.5987, 0.9043], ["Ga", 0.1227, 0.7337, 0.6352], ["Ga", 0.1093, 0.7159, 0.723], ["O", 0.6392, 0.3605, 0.9257], ["O", 0.6772, 0.3335, 0.6252], ["O", 0.8141, 0.7349, 0.7193], ["O", 0.1567, 0.3803, 0.6896], ["Ga", 0.6398, 0.0386, 0.7743], ["O", 0.775, 0.5189, 0.4954], ["Ga", 0.1213, 0.0012, 0.8578], ["N", 0.3301, 0.201, 0.7145], ["Ga", 0.2492, 0.79, 0.4881], ["Ga", 0.4348, 0.5969, 0.9359], ["O", 0.0055, 0.5904, 0.7249]]}, "definitions": "The barrier for holes is the channel's valence edge less the insulator's, and that for electrons is the insulator's conduction edge less the channel's. By our own rule, the glass's valence edge passes over one filled level for every 20 anions, which in oxides usually puts it 0.2 to 0.7 eV under the highest, and with nitrogen can put it further. Its conduction edge passes over up to as many empty levels that are spread over fewer than ten atoms.", "run_times": ["r²SCAN and HSE06 on the channel's crystal in our DFT code (8 atoms): 44 s on 16 vCPUs (Intel Xeon).", "melt, quench and vibrations of the glass with PET-MAD, 6 runs (130 atoms): 6,587 to 6,992 s each on 4 vCPUs (AMD EPYC).", "r²SCAN relaxation of the glass in our DFT code, 6 runs (130 atoms): 190 to 612 s each on 16 vCPUs (AMD EPYC, Intel Xeon).", "levels of the glass in our DFT code, once with HSE06 and twice with dielectric-dependent PBE0, 6 runs (130 atoms): 542 to 1,882 s each on 16 vCPUs (AMD EPYC, Intel Xeon).", "melt and quench of the insulator on the channel with PET-MAD, 10 runs (261 atoms): 1,251 to 1,640 s each on 16 vCPUs (AMD EPYC).", "r²SCAN relaxation of the stack in our DFT code, 10 runs (261 atoms): 333 to 1,346 s each on 16 vCPUs (AMD EPYC, Intel Xeon)."]}